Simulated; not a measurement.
{"formula": "La6Al7", "space_group": "R-3m", "property": "plasma frequency and Fermi velocity", "method": {"name": "r²SCAN", "program": "The DFT code and BoltzTraP2 26.3.1", "known_error": "In our tests on 28 metals, its plasma frequencies missed the measured ones by 13% in the median and were mostly too high, most of all in the magnets Fe and FeSn, at 1.7 and 2.6 times the measured."}, "notes": ["BoltzTraP2 interpolated the bands from 1404 irreducible k-points. The sums over the Fermi surface are at 300 K, without spin–orbit coupling. The plasma frequency is Drude's, unscreened. All electrons are taken to have one mean free path λ, which isn't calculated. Correlations that make electrons heavier are left out.", "These are the figures of the magnetic order that is given, and can change much with that order."], "caution": "The crystal's structure or ground state is in some doubt; see the notes after the results.", "structure": {"cell": {"a": 5.861, "c": 33.089}, "sites": [["La", "6c", 0, 0, 0.1646], ["La", "6c", 0, 0, 0.3537], ["La", "6c", 0, 0, 0.4467], ["Al", "3a", 0, 0, 0], ["Al", "18h", 0.1643, 0.8357, 0.7363]], "relaxed_in": "r²SCAN", "starting_structure": "a calculated one from the Alexandria database"}, "values": {"plasma_frequency_eV": 2.53, "rms_fermi_velocity_1e5_m_per_s": 3.34, "resistivity_times_mean_free_path_1e-16_ohm_m2": 28.9, "lowest_plasma_frequency_eV": 2.15, "highest_plasma_frequency_eV": 2.69, "resistivity_times_mean_free_path_along_best_axis_1e-16_ohm_m2": 25.9, "resistivity_times_mean_free_path_along_worst_axis_1e-16_ohm_m2": 37.7, "spin_polarisation_of_current_percent": -1}, "ground_state": {"method": "r²SCAN", "program": "dft", "energy_above_hull_meV_per_atom": 66, "magnetic_order": "ferromagnetic", "kind_of_order_is_decided_in_this_method": false}, "notes_on_the_results": {"notes": ["The plasma frequency is 2.69 eV in the ab plane and 2.15 along c, with a root mean square of 2.53.", "The resistivity times λ is 25.9 × 10⁻¹⁶ Ω m² in the ab plane and 37.7 along c, with a harmonic mean of 28.9.", "The mean plasma frequency is 1.77 eV for the majority spin and 1.80 eV for the minority spin, which add in squares. In these sums the two spins have 0.29 and 0.26 states per eV and atom, with root-mean-square velocities of 3.23 and 3.46 × 10⁵ m/s. With one relaxation time, the current's spin polarisation is 1%, in favour of the minority spin.", "The remaining notes are on the crystal's structure and ground state.", "The magnetic order is undecided, since the lowest states are too close to rank with confidence. DFT often gives a metal weak moments that the real one lacks, so this one's may not be real."]}, "run_times": {"this_property": ["r²SCAN single point with band energies, 10 runs (13 atoms, 338 k-points, spin-polarised): from 22 s (bands at 35 k-points) to 79 s (bands at 702 k-points) on 16 vCPUs (AMD EPYC), summing to 10 min.", "BoltzTraP2, band interpolation and Boltzmann transport, 5 runs (13 atoms, 14 bands): from 5 s (35 irreducible k-points) to 16 s (1,404 irreducible k-points) on 4 vCPUs (AMD EPYC), summing to 40 s.", "Together these used 2.7 vCPU-hours."]}}